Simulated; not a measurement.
{"formula": "C9H9N3O6RbS2V", "space_group": "P-1", "property": "effective masses", "method": {"name": "r²SCAN+rVV10 without spin–orbit coupling or phonons, as the bare bands' conductivity masses, averaged over each edge's carriers at 300 K", "program": "The DFT code and BoltzTraP2 26.3.1"}, "notes": ["A carrier's mass is the harmonic mean over directions.", "The distance to the next band is the least at one k-point, among the states within 0.1 eV of the edge.", "A density-of-states mass gives the effective density of states at 300 K, and can lie under the conductivity mass where a band isn't parabolic.", "Values are capped at 50 mₑ. A heavier mass is only rough, and the interpolation's noise can make it far too light.", "Coordinates of k are in the reciprocal axes of the conventional cell.", "The remaining notes are on the crystal's structure and ground state.", "The gap in r²SCAN+rVV10 is typically 20 to 30% too narrow, by our tests."], "caution": "Some of these results are doubtful; see the notes after them.", "structure": {"cell": {"a": 7.368, "b": 8.261, "c": 12.437, "alpha": 92.29, "beta": 91.66, "gamma": 107.65}, "sites": [["Rb", "2i", 0.1938, 0.3628, 0.4384], ["V", "2i", 0.3285, 0.1685, 0.2093], ["C", "2i", 0.0984, 0.7848, 0.237], ["C", "2i", 0.1386, 0.537, 0.8179], ["C", "2i", 0.1954, 0.9499, 0.9931], ["C", "2i", 0.2816, 0.0808, 0.8222], ["C", "2i", 0.3074, 0.0878, 0.9343], ["C", "2i", 0.3944, 0.211, 0.7643], ["C", "2i", 0.4361, 0.644, 0.0756], ["C", "2i", 0.4502, 0.2279, 0.9865], ["C", "2i", 0.4643, 0.6511, 0.1854], ["O", "2i", 0.1539, 0.2489, 0.2049], ["O", "2i", 0.217, 0.6985, 0.5538], ["O", "2i", 0.2392, 0.0892, 0.604], ["O", "2i", 0.4716, 0.3235, 0.5998], ["O", "2i", 0.4816, 0.2728, 0.3062], ["O", "2i", 0.4816, 0.2394, 0.0905], ["N", "2i", 0.0874, 0.7936, 0.1332], ["N", "2i", 0.1995, 0.9454, 0.0977], ["N", "2i", 0.3666, 0.2066, 0.6493], ["H", "2i", 0.0312, 0.5474, 0.8736], ["H", "2i", 0.1009, 0.8401, 0.947], ["H", "2i", 0.173, 0.9754, 0.7811], ["H", "2i", 0.2095, 0.6595, 0.7855], ["H", "2i", 0.2443, 0.4882, 0.8562], ["H", "2i", 0.2553, 0.7928, 0.5072], ["H", "2i", 0.3285, 0.7148, 0.6033], ["H", "2i", 0.3262, 0.5396, 0.0351], ["H", "2i", 0.379, 0.5514, 0.2327], ["S", "2i", 0.0267, 0.4, 0.7036], ["S", "2i", 0.2379, 0.9427, 0.3264]], "relaxed_in": "r²SCAN+rVV10", "starting_structure": "a measured one from the Crystallography Open Database"}, "values": {"electron_mass_mₑ": 29, "electron_masses_by_direction_mₑ": {"along c": 13, "at 5° from [1−10]": "over 50", "at 4° from [110]": "over 50"}, "electron_density_of_states_mass_mₑ": 13, "effective_density_of_conduction_states_at_300_K_per_cm3": 1.2e+21, "conduction_bottom_at": "near k = (0.49, −0.16, 0.13)", "distance_to_the_next_conduction_band_eV": 0.0, "hole_mass_mₑ": 7.6, "hole_masses_by_direction_mₑ": {"along a": 2.8, "at 11° from [01−1]": 28, "at 22° from [011]": "over 50"}, "hole_density_of_states_mass_mₑ": 7.6, "effective_density_of_valence_states_at_300_K_per_cm3": 5.3e+20, "valence_top_at": "zone-boundary point k = (0.5, 0, −0.5)", "distance_to_the_next_valence_band_eV": 0.19}, "ground_state": {"method": "r²SCAN+rVV10", "program": "dft", "energy_above_hull_meV_per_atom": 316, "magnetic_order": "none"}, "notes_on_the_results": {"notes": ["Electrons, whose edge lies at a point near k = (0.49, −0.16, 0.13): 12.9 mₑ along c, 60 at 5° from [1−10] and 120 at 4° from [110], with a harmonic mean of 29.3. Their density-of-states mass, with all bands and valleys, is 13.4 mₑ. At the edge's own wavevector, the next band lies 0.13 eV higher. Among the states within 0.1 eV of the edge, that vertical distance falls to zero.", "The valence band comes within 0.02 eV of its top at a point near k = (0.49, −0.16, 0.13) too.", "Holes, whose edge lies at the zone-boundary point k = (0.5, 0, −0.5): 2.84 mₑ along a, 27.7 at 11° from [01−1] and 120 at 22° from [011], with a harmonic mean of 7.57. Their band comes within 0.02 eV of that edge at a point near k = (0.49, −0.16, 0.13), where the gap counts as direct. Their density-of-states mass, with all bands and valleys, is 7.65 mₑ. At the edge's own wavevector, the next band lies 0.27 eV lower. Among the states within 0.1 eV of the edge, that vertical distance falls to about 0.19 eV."], "on_the_method": {"known_error": "We have no test on bands as narrow as its electrons' and holes', whose masses depend strongly on the functional, and whose real carriers often hop as small polarons."}}, "run_times": {"this_property": ["r²SCAN+rVV10 single point with band energies, 5 runs (62 atoms, 18 k-points): from 12 s (bands at 1 k-point) to 81 s (bands at 320 k-points) on 16 vCPUs (AMD EPYC), summing to 4.2 min.", "BoltzTraP2, band interpolation and Boltzmann transport (62 atoms, 7 bands, 288 irreducible k-points): 3 s on 4 vCPUs (AMD EPYC).", "Together these used 67 vCPU-minutes."]}}